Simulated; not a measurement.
{"film": "amorphous Ta₂O₅", "guest": "Sn", "charge": "+2", "method": "Plane-wave PAW DFT in our DFT code, at Γ, in fixed periodic cells with one added atom of the guest. Many starts were proposed by a learned potential, and r²SCAN found every structure here, with a cutoff of 330 eV, coarse grids and a held total spin. Energies are single points at those structures, with a free spin and the program's search for lower electronic states, in r²SCAN, r²SCAN+rVV10 and PBEsol at 570 eV, and in HSE06 and DD-PBE0 at 510 eV. (The cutoffs are smooth, and the program's warnings quote their upper ends, 10% higher.) Another method may prefer another site, spin or path than r²SCAN's. DD-PBE0 is PBE0 with 1/ε∞ of exact exchange, here 0.23. A full shell with a wide gap was tested for a magnetic state only in r²SCAN. There is no spin–orbit coupling, and no thermal or zero-point term. A cell's highest filled and lowest empty Kohn–Sham levels are given where they lie at the guest, shifted for its images, which can put them outside the gap.", "cells": "The film is modelled by 6 periodic cells, with no surface, which were chosen from 8 for a low energy and a wide gap. First the learned potential PET-MAD-S 1.6 quenched them from the melt at a median rate of about 70 K/ps, with springs to keep hot anions from pairing. r²SCAN, in an earlier build of our DFT code, then aged each by keeping whichever of over 100 local disturbances lowered it, and r²SCAN+rVV10 relaxed it to zero stress. This record uses 3 of them.", "check_against_measurements": "This film and charge haven't been checked. In the method's main check, which it missed, singly charged ions' barriers in SiO₂ and As₂Se₃ were about a quarter too low. Six looser comparisons were from 56% too low to 31% too high, and four disputed or doubtful measurements were missed by factors of 2 to 9.", "known_errors": "Cells' barriers scatter by a median 21% of their mean. A missed chain leaves a barrier too high, and a missed site too low. Searched twice as hard from another seed, 11 barriers under 2.8 eV moved by a mean of 7% (37% at worst). Higher ones are usually too high: 11 moved by a mean of 12% (39% at worst), mostly downwards. The RPA, at r²SCAN's structures, differed from 113 full shells' barriers by a mean of 4%, and VASP's r²SCAN from 14 barriers by 1%. In cells four times as large, 9 barriers at charge +1 moved by a mean of 1.4%, and 3 other saddles weren't found again. Real films have rarer and deeper traps, and other defects, than a few small cells do.", "film_alone": {"atoms_in_a_cell": {"O": 75, "Ta": 30}, "density_g_per_cm3": 7.82, "r²SCAN_permittivity_at_Γ_as_a_median_of_three_cells": {"static": 22.33, "optical": 4.35}, "gap_at_Γ_eV": {"r²SCAN": 3.74, "r²SCAN+rVV10": 3.73, "PBEsol": 3.27, "HSE06": 4.81, "DD-PBE0": 5.39}}, "definitions": "A cell's barrier is the highest top on the lowest chain of hops found that takes the guest from its lowest site to a site at least 10 Å away, and counts from the lowest site. The search, in r²SCAN, pulled the guest from the low sites in many directions, ran elastic bands between some of them, converged the saddles that mattered, and relaxed to both sides of each. The other methods were run only at the first site and r²SCAN's one or two highest tops, so they can miss their own highest. It's that atom's own barrier, with no field and no other defect. The charge is the whole cell's, and the barrier has no correction for its images. The film's strain energy is that of its atoms as they stand, with the guest taken away, over the untouched film. Its lasting change compares the last site with the first, each emptied and relaxed. Two of the film's atoms count as bonded up to 0.33 Å over their covalent radii's sum, unless both are Si, Ge, B or P and they share two or more N, O or C neighbours. A bond is listed as broken or made only if their distance also changes by over 0.5 Å, and a metal's contacts with metals, Si or Ge aren't listed.", "this_charge's_mean_energy_over_the_stablest_at_mid-gap_eV": {"r²SCAN": 0.0, "HSE06": 0.0}, "mean_barrier_eV": {"r²SCAN": 2.8, "r²SCAN+rVV10": 2.79, "PBEsol": 2.44, "HSE06": 2.79, "DD-PBE0": 2.79}, "methods_spread_percent_of_r²SCAN's": 13, "methods_agree_on_the_cells'_order": true, "rates": {"about": "log₁₀ of the rate a second of such a move, from each method's mean barrier, with an assumed prefactor of 10¹³ a second, no field, and the film and the charge unchanged. An error of 0.2 eV is 1.5 powers of ten at 400 °C.", "100 °C": {"r²SCAN": -24.8, "r²SCAN+rVV10": -24.7, "PBEsol": -20.0, "HSE06": -24.7, "DD-PBE0": -24.7, "r²SCAN's_slowest_and_fastest_cells": [-31.2, -18.8]}, "400 °C": {"r²SCAN": -8.0, "r²SCAN+rVV10": -7.9, "PBEsol": -5.3, "HSE06": -7.9, "DD-PBE0": -7.9, "r²SCAN's_slowest_and_fastest_cells": [-11.5, -4.6]}}, "by_cell": {"cell 1": {"search": "5 paths that a learned potential proposed, 321 pulls and 28 bands met 59 sites and 27 converged saddles, in 10,615 force calls, of which the last 3,828 gained little or nothing.", "barrier_eV": {"r²SCAN": 2.78, "r²SCAN+rVV10": 2.79, "PBEsol": 2.38, "HSE06": 2.71, "DD-PBE0": 2.72}, "r²SCAN": {"lowest_site": {"film's_bonds_changed": {"broken": {"Ta–O": 4}, "made": {"Ta–O": 5}}, "neighbours_Å": "O 2.15, O 2.16, O 2.46, O 2.55", "guest's_Bader_charge_e": 1.52, "cell's_moment_μB": 0, "highest_filled_level": {"over_the_film's_valence_edge_eV": 0.13, "share_on_the_guest": 0.39}, "film's_strain_energy_eV": 1.39, "atoms_within_3.6_Å_of_the_guest_xyz": "O 0.54 1.96 0.71; O 1.28 0.18 -1.74; O 2.07 -1.28 0.35; O -1.16 1.88 -1.28; O -2.75 -0.04 -1.28; O 0.90 -2.55 -1.61; O -1.89 -2.56 -0.81; O 2.06 0.55 2.55; Ta -1.29 3.11 0.25; O -2.12 2.13 1.61; Ta 2.52 -1.49 -1.79; O -0.43 1.03 3.37; O 0.95 -1.74 3.00"}, "highest_top": {"distance_from_the_lowest_site_Å": 2.9, "film's_bonds_changed_since_then": "none", "neighbours_Å": "O 2.10, O 2.17, O 2.42", "guest's_Bader_charge_e": 1.49, "cell's_moment_μB": 0, "highest_filled_level": {"over_the_film's_valence_edge_eV": 0.97, "share_on_the_guest": 0.36}, "film's_strain_energy_eV": 2.22, "atoms_within_3.6_Å_of_the_guest_xyz": "O 0.01 0.33 -2.08; O 1.51 1.56 -0.10; O -1.45 -1.82 -0.68; O 0.04 1.04 2.45; O -1.91 -0.47 1.85; O 1.36 -2.02 -1.22; O 0.44 -2.40 1.58; Ta 1.99 1.43 1.75; O -2.72 0.23 -1.30; Ta 0.31 -3.14 -0.17; Ta -2.96 -1.09 0.39; O 2.62 -0.32 1.81; Ta 1.71 1.49 -2.37; Ta -1.65 -0.55 -2.80; O 2.74 -0.10 -2.06"}, "hops": [{"top_eV": 2.78, "neighbours_at_the_top_Å": "O 2.10, O 2.17, O 2.42", "next_site_eV": 2.13, "neighbours_there_Å": "O 2.12, O 2.15, O 2.16, O 2.41, Ta 2.93", "guest_moves_Å": 3.7, "film's_largest_move_Å": 1.0}, {"top_eV": 2.75, "neighbours_at_the_top_Å": "O 2.09, O 2.23, O 2.34, O 2.56", "next_site_eV": 2.04, "neighbours_there_Å": "O 2.07, O 2.15, O 2.25, Ta 2.99", "guest_moves_Å": 2.4, "film's_largest_move_Å": 0.9, "lesser_sites_passed": 3}, {"top_eV": 2.35, "top_is": "the highest point of a pull or a band, as no saddle converged", "neighbours_at_the_top_Å": "O 2.18, O 2.27, O 2.35, O 2.50", "next_site_eV": 0.77, "neighbours_there_Å": "O 2.23, O 2.25, O 2.26, O 2.61", "guest_moves_Å": 3.8, "film's_largest_move_Å": 1.0, "lesser_sites_passed": 1}, {"top_eV": 2.5, "neighbours_at_the_top_Å": "O 2.16, O 2.17, O 2.21", "next_site_eV": 0.52, "neighbours_there_Å": "O 2.12, O 2.12, O 2.13", "guest_moves_Å": 4.6, "film's_largest_move_Å": 0.5}, {"top_eV": 1.98, "neighbours_at_the_top_Å": "O 2.09, O 2.35, O 2.39, O 2.46, O 2.55", "next_site_eV": 1.9, "neighbours_there_Å": "O 2.17, O 2.23, O 2.28, O 2.38, O 2.64", "guest_moves_Å": 3.7, "film's_largest_move_Å": 0.7}], "film's_bonds_changed_at_the_end": {"broken": {"Ta–O": 1}, "made": {"Ta–O": 1}}, "lasting_change_in_the_film_eV": 0.0}}, "cell 2": {"search": "3 paths that a learned potential proposed, 240 pulls and 16 bands met 53 sites and 14 converged saddles, in 8,036 force calls, of which the last 4,976 gained little or nothing.", "barrier_eV": {"r²SCAN": 3.27, "r²SCAN+rVV10": 3.24, "PBEsol": 2.79, "HSE06": 3.26, "DD-PBE0": 3.26}, "r²SCAN": {"lowest_site": {"film's_bonds_changed": {"broken": {"Ta–O": 3}, "made": {"Ta–O": 1}}, "neighbours_Å": "O 2.14, O 2.27, O 2.46, O 2.63", "guest's_Bader_charge_e": 1.56, "cell's_moment_μB": 0, "highest_filled_level": {"over_the_film's_valence_edge_eV": 0.29, "share_on_the_guest": 0.37}, "film's_strain_energy_eV": 1.41, "atoms_within_3.6_Å_of_the_guest_xyz": "O -1.71 0.89 -0.92; O -1.69 -0.88 1.23; O 0.40 2.35 -0.61; O 0.32 -2.48 0.79; O -1.22 1.61 2.01; O 2.75 1.02 0.33; O 1.28 -1.14 -2.45; O 1.23 0.31 2.72; O 3.16 -1.21 -0.69; Ta -1.76 -2.82 1.00; Ta -1.44 2.96 -1.14; O -2.99 -1.48 -1.24; Ta 2.19 2.82 -0.05; O 1.42 2.70 1.90"}, "highest_top": {"distance_from_the_lowest_site_Å": 10.2, "film's_bonds_changed_since_then": {"broken": {"Ta–O": 2}, "made": {"Ta–O": 5}}, "neighbours_Å": "O 1.99, O 2.12, O 2.61, O 2.62", "guest's_Bader_charge_e": 1.46, "cell's_moment_μB": 0, "highest_filled_level": {"over_the_film's_valence_edge_eV": 0.5, "share_on_the_guest": 0.31}, "film's_strain_energy_eV": 3.66, "atoms_within_3.6_Å_of_the_guest_xyz": "O 1.86 -0.30 0.67; O 0.02 -2.06 0.51; O 1.38 1.59 -1.54; O -1.64 1.93 -0.65; O 0.01 -0.47 2.70; Ta -2.88 0.68 -0.01; O -2.43 -0.29 1.67; O -2.67 -1.24 -0.87; Ta 1.30 -1.92 2.07; O -0.62 -2.07 -2.29; Ta 2.92 1.12 -0.32; Ta -1.15 -2.98 -0.74; O 2.12 2.39 1.01; O -1.07 2.09 2.50"}, "hops": [{"top_eV": 2.73, "neighbours_at_the_top_Å": "O 2.02, O 2.03, O 2.48, Ta 3.03", "next_site_eV": 0.46, "neighbours_there_Å": "O 2.19, O 2.33, O 2.38", "guest_moves_Å": 5.9, "film's_largest_move_Å": 0.8, "lesser_sites_passed": 1}, {"top_eV": 1.14, "top_is": "the highest point of a pull or a band, as no saddle converged", "neighbours_at_the_top_Å": "O 2.15, O 2.23, O 2.62", "next_site_eV": 0.48, "neighbours_there_Å": "O 2.16, O 2.32, O 2.40, O 2.56", "guest_moves_Å": 0.6, "film's_largest_move_Å": 0.2, "lesser_sites_passed": 1}, {"top_eV": 2.62, "neighbours_at_the_top_Å": "O 2.09, O 2.21, O 2.31, O 2.53, O 2.57", "next_site_eV": 2.43, "neighbours_there_Å": "O 2.09, O 2.17, O 2.23, O 2.42, Ta 2.94", "guest_moves_Å": 2.6, "film's_largest_move_Å": 0.5}, {"top_eV": 3.27, "neighbours_at_the_top_Å": "O 1.99, O 2.12, O 2.61, O 2.62", "next_site_eV": 2.1, "neighbours_there_Å": "O 2.13, O 2.15, O 2.16, O 2.45, O 2.61", "guest_moves_Å": 2.7, "film's_largest_move_Å": 0.6}], "film's_bonds_changed_at_the_end": {"broken": {"Ta–O": 1}, "made": {"Ta–O": 3}}, "lasting_change_in_the_film_eV": -0.21}}, "cell 3": {"search": "165 pulls and 9 bands met 63 sites and 17 converged saddles, in 6,741 force calls, of which the last 4,066 gained little or nothing.", "barrier_eV": {"r²SCAN": 2.35, "r²SCAN+rVV10": 2.36, "PBEsol": 2.15, "HSE06": 2.38, "DD-PBE0": 2.38}, "r²SCAN": {"lowest_site": {"film's_bonds_changed": "none", "neighbours_Å": "O 2.10, O 2.13, O 2.27", "guest's_Bader_charge_e": 1.5, "cell's_moment_μB": 0, "highest_filled_level": {"over_the_film's_valence_edge_eV": 0.3, "share_on_the_guest": 0.36}, "film's_strain_energy_eV": 2.15, "atoms_within_3.6_Å_of_the_guest_xyz": "O 0.70 -1.27 1.52; O 0.06 -1.32 -1.67; O -2.09 -0.76 -0.46; O 2.48 -0.51 -0.84; O -0.82 2.13 1.61; O 1.69 1.21 2.39; Ta -1.84 -1.30 -2.33; Ta 0.93 2.73 1.50; O -1.93 -1.36 2.26; Ta 1.69 -0.83 -2.70; O 1.52 1.01 -2.74; O 0.51 3.46 -0.30; O -1.62 0.40 -3.15"}, "highest_top": {"distance_from_the_lowest_site_Å": 2.0, "film's_bonds_changed_since_then": {"broken": {"Ta–O": 2}, "made": {"Ta–O": 1}}, "neighbours_Å": "O 2.04, O 2.20, O 2.27, O 2.51, Ta 3.04", "guest's_Bader_charge_e": 1.51, "cell's_moment_μB": 0, "highest_filled_level": {"over_the_film's_valence_edge_eV": 0.36, "share_on_the_guest": 0.32}, "film's_strain_energy_eV": 4.23, "atoms_within_3.6_Å_of_the_guest_xyz": "O -1.73 -1.01 0.40; O 0.30 2.13 -0.48; O -1.22 1.42 1.29; O -1.33 -0.41 -2.09; O 0.19 -2.98 -0.40; O 2.69 -1.40 -0.10; Ta 1.48 -2.51 0.86; O 2.75 1.29 0.49; Ta -2.99 -0.28 -0.68; O -2.45 1.69 -1.16; O 2.02 -1.09 2.30; Ta -1.46 3.00 0.13; Ta 2.05 2.86 -0.30; O 1.15 -0.91 -3.23"}, "hops": [{"top_eV": 2.35, "neighbours_at_the_top_Å": "O 2.04, O 2.20, O 2.27, O 2.51, Ta 3.04", "next_site_eV": 0.87, "neighbours_there_Å": "O 2.19, O 2.29, O 2.44, O 2.58", "guest_moves_Å": 4.1, "film's_largest_move_Å": 0.4, "lesser_sites_passed": 2}, {"top_eV": 1.05, "neighbours_at_the_top_Å": "O 2.14, O 2.23, O 2.44, O 2.54", "next_site_eV": 0.49, "neighbours_there_Å": "O 2.10, O 2.27, O 2.29", "guest_moves_Å": 1.9, "film's_largest_move_Å": 1.2, "lesser_sites_passed": 1}, {"top_eV": 2.16, "neighbours_at_the_top_Å": "O 2.11, O 2.27, O 2.33, O 2.47", "next_site_eV": 0.05, "neighbours_there_Å": "O 2.17, O 2.19, O 2.45, O 2.52", "guest_moves_Å": 4.5, "film's_largest_move_Å": 1.3, "lesser_sites_passed": 3}, {"top_eV": 0.63, "neighbours_at_the_top_Å": "O 2.11, O 2.18", "next_site_eV": 0.43, "neighbours_there_Å": "O 2.09, O 2.23, O 2.38, Ta 3.41", "guest_moves_Å": 2.6, "film's_largest_move_Å": 0.5, "lesser_sites_passed": 1}], "film's_bonds_changed_at_the_end": "none", "lasting_change_in_the_film_eV": 0.0}}}, "run_times": ["further relaxations at one charge, in r²SCAN at the searches' cutoff, in our DFT code, 3 runs (106 atoms): 1,335 to 1,486 s each on 8 vCPUs (AMD EPYC, Intel Xeon).", "a stretch of the search for hops, in r²SCAN at the searches' cutoff, in our DFT code, 8 runs (106 atoms): 1,006 to 7,488 s each on 16 vCPUs (AMD EPYC, Intel Xeon).", "searches for saddles and their ends with a learned potential, and not DFT, 4 runs (106 atoms): 352 to 705 s each on one shared H100.", "saddles from proposed paths, in r²SCAN at the searches' cutoff, in our DFT code, 2 runs (106 atoms): 338 to 2,394 s each on 8 vCPUs (AMD EPYC).", "single points in r²SCAN, with the search for lower states, in our DFT code, 11 runs (105 to 106 atoms): 104 to 2,077 s each on 8 vCPUs (AMD EPYC, AMD EPYC 9755, Intel Xeon).", "single points in r²SCAN, then r²SCAN+rVV10, then PBEsol, with the search for lower states, in our DFT code, 8 runs (106 atoms): 148 to 622 s each on 8 vCPUs (AMD EPYC, AMD EPYC 9755, Intel Xeon).", "single points in HSE06, then DD-PBE0, with the search for lower states, in our DFT code, 8 runs (106 atoms): 17 to 26 s each on one H100.", "relaxations of the film with the guest taken out, in r²SCAN at the searches' cutoff, in our DFT code, 3 runs (105 atoms): 187 to 366 s each on 4 vCPUs (AMD EPYC 9755, Intel Xeon).", "bands that could complete a lower chain, in r²SCAN at the searches' cutoff, in our DFT code, 2 runs (106 atoms): 28 to 66 s each on one H100."]}